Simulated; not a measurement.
{"formula": "Ca2MgPt4Si3", "space_group": "P-4m2", "property": "orbital make-up of the electronic states", "method": {"name": "r²SCAN, with Löwdin's projections of the states", "program": "our DFT code", "known_error": "In our tests on 61 crystals, our DFT code and VASP agreed within 0.05 eV on a centre and 1 point on a share nine times in ten, but another choice of orbitals often changes a share by 10 to 60% of itself, and typically moves a centre by 0.1 eV, or by 0.3 for an early metal's d and 0.7 for a metal's p."}, "notes": ["Our DFT code projects the states on free atoms' orbitals, made orthogonal by Löwdin's method, and our own script averages over energy, so counts and shares are approximate.", "A shell's centre is the mean energy of the middle 80% of its filled states, over all its element's atoms, and its marks are the means around their 10% and 90% points. Its count includes its share of the bonds, so a formally empty shell has one too.", "Energies are from the Fermi level, and states are counted down to −12 eV, or −17 for Si 3p. A shell may have gaps between its marks, so its centre is a mean and needn't be a level. Weight in a distant band can pull a mark far out, and the centre too.", "Densities of states are of both spins, and are converged to about 5%, except beside narrow peaks and in dips. Those at the Fermi level are averaged over about 0.1 eV, so beside a steep edge they take in its tail.", "The rest of the states lies in shells that aren't named, such as most elements' outer s, or in no orbital, as between the atoms. Most metals' empty p shells aren't projected on, so their neighbours' counts and shares take in part of that weight.", "The empty d shell of Ca is projected on for the shares, and not for the counts.", "The d shell of Ca is wide enough to take in part of the neighbours' states, so its weight at the Fermi level can be too high.", "These states are calculated without spin–orbit coupling, which would split Pt 5d."], "values": {"filled_shells": {"Pt 5d": {"electrons_per_atom": 9.1, "centre_eV": -4.09, "lower_mark_eV": -6.0, "upper_mark_eV": -2.3}, "Si 3p": {"electrons_per_atom": 3.2, "centre_eV": -3.93, "lower_mark_eV": -6.5, "upper_mark_eV": -0.5}}, "states_at_the_fermi_level_per_eV_per_atom": 0.49, "mean_states_per_eV_per_atom_in_ranges_from_the_fermi_level": {"−1.5 to 0 eV": 0.39, "−0.3 to 0 eV": 0.58, "0 to 0.3 eV": 0.46, "0 to 1.5 eV": 0.39}, "shares_at_the_fermi_level_percent": {"Si 3p": 36, "Pt 5d": 29, "Ca 3d": 16, "the rest": 19}, "states_at_the_fermi_level_per_eV_per_atom_of_its_element": {"Ca 3d": 0.4, "Pt 5d": 0.36, "Si 3p": 0.58}}, "structure": {"cell": {"a": 4.192, "c": 10.215}, "sites": [["Ca", "2g", 0, 0.5, 0.254], ["Mg", "1a", 0, 0, 0], ["Pt", "1c", 0.5, 0.5, 0.5], ["Pt", "1d", 0, 0, 0.5], ["Pt", "2g", 0, 0.5, 0.8573], ["Si", "1b", 0.5, 0.5, 0], ["Si", "2g", 0, 0.5, 0.6266]], "relaxed_in": "r²SCAN", "starting_structure": "a calculated one from the Alexandria database"}, "ground_state": {"method": "r²SCAN", "program": "our DFT code", "energy_above_hull_meV_per_atom": 11, "magnetic_order": "none"}, "notes_on_the_results": {"notes": ["Within 1.5 eV of the Fermi level the density of states, per eV and atom and averaged over about 0.1 eV, is highest (0.61) at −0.25 eV. It stays above half of that from −0.93 to +1.43 eV. Within 1.5 eV of the Fermi level it is lowest (0.28) at the lower end of that range."]}, "run_times": {"this_property": ["Our DFT code, r²SCAN single point with density of states, 2 runs (10 atoms, 324 k-points, 1,792-point k-mesh for the density of states): 23 to 31 s each on 16 vCPUs (AMD EPYC).", "Of these, the runs added for the analysis of the shells (methods run: r²SCAN) used 8.3 vCPU-minutes.", "Of these, the runs added for the analysis of the Fermi level (methods run: r²SCAN) used 6.1 vCPU-minutes.", "A calculation may also rest on runs that weren't added for it."]}}